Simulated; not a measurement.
{"series": "Loss of NMe2 from W(NMe2)ₙCl₆₋ₙ as a radical, in the gas", "what_changes": "the number of NMe2 ligands, n", "about": "These values are gathered from the members' own records, and the series may have further members that aren't given here. A pair of members is compared in the methods that have both. The methods disagree on it if two put it in opposite orders, each by more than any stated margin, and it's otherwise too close to tell if one is within that margin. Signs are counted likewise. A percentage is null where the mean size is within the margin. Agreement between methods doesn't show that they're right.", "quantities": [{"quantity": "the reaction's enthalpy at 298 K, in kJ/mol", "methods_and_checks": ["Single points, in Gaussian bases, on PBE0-D3(BJ) structures, with shared vibrational and spin–orbit terms. CCSD(T) is in a triple-zeta basis, with MP2's correction to quadruple zeta. A member may never have been made. The check that follows covers only the members that are marked as within it. On 30 measured transition metals' bond enthalpies (nearly all to F, Cl or methyl, and none of them to Zr or Hf), ωB97M-V is off by a mean of 18 kJ/mol (4.8%), and passes the marks that were set beforehand."], "members": [{"member": "WCl5(NMe2)", "note": "ωB97M-V's reaction energy is 39 kJ/mol below CCSD(T)'s 241 (both electronic), so the main value is unsure. WCl5 has a degenerate ground state, whose spin–orbit lowering (about 13 kJ/mol to first order) is treated only roughly, and may be missed in part or wholly. Every method shares that error.", "ωB97M-V": 180.9, "PBE0-D3(BJ)": 197.2, "r²SCAN-D4": 210.4, "ωB97M(2)": 222.5, "CCSD(T)": 220.0}, {"member": "WCl4(NMe2)2", "note": "ωB97M-V's reaction energy is 52 kJ/mol below CCSD(T)'s 251 (both electronic), so the main value is unsure. ", "ωB97M-V": 181.3, "PBE0-D3(BJ)": 192.3, "r²SCAN-D4": 206.5, "ωB97M(2)": 227.5, "CCSD(T)": 233.2}, {"member": "WCl3(NMe2)3", "note": "ωB97M-V's reaction energy is 43 kJ/mol below CCSD(T)'s 239 (both electronic), so the main value is unsure.", "ωB97M-V": 183.6, "PBE0-D3(BJ)": 186.9, "r²SCAN-D4": 206.0, "ωB97M(2)": 226.2, "CCSD(T)": 226.3}, {"member": "WCl2(NMe2)4", "ωB97M-V": 169.9, "PBE0-D3(BJ)": 170.6, "r²SCAN-D4": 192.8, "ωB97M(2)": 210.8}, {"member": "WCl(NMe2)5", "ωB97M-V": 168.6, "PBE0-D3(BJ)": 173.3, "r²SCAN-D4": 197.0, "ωB97M(2)": 214.2}, {"member": "W(NMe2)6", "ωB97M-V": 211.9, "PBE0-D3(BJ)": 222.7, "r²SCAN-D4": 241.5, "ωB97M(2)": 262.0}], "agreement": {"margin": 4.0, "all methods": {"on_each_member's_sign": {"agree": 6, "disagree": 0}, "on_each_pair's_order": {"agree": 11, "disagree": 2, "too_close_to_tell": 2}}, "PBE0-D3(BJ) against ωB97M-V": {"on_each_member's_sign": {"agree": 6, "disagree": 0}, "on_each_pair's_order": {"agree": 11, "disagree": 0, "too_close_to_tell": 4}, "mean_difference": 7.8, "mean_absolute_difference_as_percent_of_the_mean_size": 4.3, "mean_absolute_difference_in_changes_between_members_as_percent_of_their_mean_size": 41.6}, "r²SCAN-D4 against ωB97M-V": {"on_each_member's_sign": {"agree": 6, "disagree": 0}, "on_each_pair's_order": {"agree": 11, "disagree": 0, "too_close_to_tell": 4}, "mean_difference": 26.3, "mean_absolute_difference_as_percent_of_the_mean_size": 14.4, "mean_absolute_difference_in_changes_between_members_as_percent_of_their_mean_size": 22.9}, "ωB97M(2) against ωB97M-V": {"on_each_member's_sign": {"agree": 6, "disagree": 0}, "on_each_pair's_order": {"agree": 11, "disagree": 0, "too_close_to_tell": 4}, "mean_difference": 44.5, "mean_absolute_difference_as_percent_of_the_mean_size": 24.4, "mean_absolute_difference_in_changes_between_members_as_percent_of_their_mean_size": 24.3}, "CCSD(T) against ωB97M-V": {"on_each_member's_sign": {"agree": 3, "disagree": 0}, "on_each_pair's_order": {"agree": 0, "disagree": 0, "too_close_to_tell": 3}, "mean_difference": 44.6, "mean_absolute_difference_as_percent_of_the_mean_size": 24.5, "mean_absolute_difference_in_changes_between_members_as_percent_of_their_mean_size": null}}}, {"quantity": "the length of the bond that breaks, in Å", "methods_and_checks": ["Relaxed in PBE0-D3(BJ), in the DFT code. On 33 measured gas-phase bond lengths, PBE0-D3(BJ) is off by a mean of 0.009 Å (0.5%), and passes the marks that were set beforehand."], "members": [{"member": "WCl5(NMe2)", "PBE0-D3(BJ)": 1.934}, {"member": "WCl4(NMe2)2", "PBE0-D3(BJ)": 1.97}, {"member": "WCl3(NMe2)3", "PBE0-D3(BJ)": 1.968}, {"member": "WCl2(NMe2)4", "PBE0-D3(BJ)": 1.982}, {"member": "WCl(NMe2)5", "PBE0-D3(BJ)": 2.006}, {"member": "W(NMe2)6", "PBE0-D3(BJ)": 2.021}]}]}